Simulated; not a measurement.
{"formula": "LaCe3Ti4O12", "space_group": "Pm", "property": "Bader charges", "method": {"name": "r²SCAN+U (U = 1 eV on Ce and 1.4 eV on Ti), with Bader's analysis of the density", "program": "our DFT code", "known_error": "In our tests on over 100 crystals, our DFT code's and VASP's mean charges of an element differed by 0.01 e in the median, and by about 0.3 e at most, in perchlorates, where our DFT code's match a calculation with all the electrons."}, "notes": ["A Bader charge is not an oxidation state: in a salt it's usually smaller, and in an alloy it also counts how the atoms share the space.", "Our own script averages the atoms' charges, and gives any maximum of the density on a bond between two like atoms of a non-metal or metalloid to those atoms.", "The remaining notes are on the crystal's structure and ground state.", "In our tests on oxides, the gap in r²SCAN with a U missed measured ones by 0.5 eV on average, and was about as often too wide as too narrow.", "r²SCAN+U can choose the wrong magnetic order, or give one to a crystal that really has none."], "caution": "The crystal's structure or ground state is in some doubt; see the notes after the results.", "structure": {"cell": {"a": 5.584, "b": 7.857, "c": 5.703, "beta": 89.98}, "sites": [["La", "1a", 0.0021, 0, -0.0031], ["Ce", "1a", 0.4785, 0, 0.4958], ["Ce", "1b", 0.5028, 0.5, 0.6031], ["Ce", "1b", 0.9792, 0.5, 0.1052], ["Ti", "2c", 0.4905, 0.2508, 0.0496], ["Ti", "2c", 0.9906, 0.2504, 0.5499], ["O", "1a", 0.5778, 0, 0.0656], ["O", "1a", 0.8981, 0, 0.5635], ["O", "1b", 0.0831, 0.5, 0.5341], ["O", "1b", 0.3989, 0.5, 0.0329], ["O", "2c", 0.1964, 0.2078, 0.2498], ["O", "2c", 0.2859, 0.205, 0.7488], ["O", "2c", 0.6967, 0.2953, 0.3497], ["O", "2c", 0.7857, 0.2948, 0.8513]], "relaxed_in": "r²SCAN+U (U = 1 eV on Ce and 1.4 eV on Ti)", "starting_structure": "a guess, made by putting other elements into another crystal's structure, and relaxing or resizing it with learned potentials"}, "values": {"mean_charges_e": {"La": 2.12, "Ce": 2.1, "Ti": 2.05, "O": -1.38}, "mean_basin_volumes_Å3": {"La": 17.5, "Ce": 17.1, "Ti": 7.8, "O": 12.5}}, "ground_state": {"method": "r²SCAN+U", "program": "our DFT code", "energy_above_hull_meV_per_atom": 3, "magnetic_order": "ferromagnetic", "kind_of_order_is_decided_in_this_method": false}, "notes_on_the_results": {"notes": ["The remaining notes are on the crystal's structure and ground state.", "The magnetic order is undecided, since the lowest states are too close to rank with confidence."]}, "run_times": {"this_property": ["Our DFT code, r²SCAN+U single point with Bader charges (20 atoms, 192 k-points, spin-polarised): 5.2 min on 16 vCPUs (Intel Xeon)."]}}